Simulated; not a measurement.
{"formula": "PaON", "space_group": "F-43m", "property": "effective masses", "method": {"name": "r²SCAN without spin–orbit coupling or phonons, as the bare bands' conductivity masses, averaged over each edge's carriers at 300 K", "program": "The DFT code and BoltzTraP2 26.3.1", "known_error": "We have no test on f bands, whose masses depend strongly on the functional."}, "notes": ["The distance to the next band is the least at one k-point, among the states within 0.1 eV of the edge.", "In reality an actinide's 5f bands are much changed by spin–orbit coupling and by correlation, which are left out, so the figures for any edge that is made of them are only a rough guide.", "Coordinates of k are in the reciprocal axes of the conventional cell.", "The remaining notes are on the crystal's structure and ground state.", "Few compounds of Pa have been made, so a missing competing phase is likelier than usual.", "Where empty 5f levels set the gap, that in r²SCAN can be far narrower than a hybrid functional's, and we haven't tested it against measurement.", "With spin–orbit coupling a gap in r²SCAN is usually too narrow, so it needn't be nearer the real one than the gap without."], "caution": "The crystal's structure or ground state is in some doubt; see the notes after the results.", "values": {"electron_mass_mₑ": 1.5, "electron_density_of_states_mass_mₑ": 6.6, "effective_density_of_conduction_states_at_300_K_per_cm3": 4.3e+20, "conduction_bottom_at": "L", "distance_to_the_next_conduction_band_eV": 0.59, "hole_mass_mₑ": 1.4, "hole_density_of_states_mass_mₑ": 7.5, "effective_density_of_valence_states_at_300_K_per_cm3": 5.2e+20, "valence_top_at": "near k = (0.57, 0.57, 0)", "distance_to_the_next_valence_band_eV": 1.0}, "structure": {"cell": {"a": 5.4}, "sites": [["Pa", "4a", 0, 0, 0], ["O", "4c", 0.25, 0.25, 0.25], ["N", "4d", 0.75, 0.75, 0.75]], "relaxed_in": "r²SCAN", "starting_structure": "a calculated one from the Alexandria database"}, "ground_state": {"method": "r²SCAN", "program": "dft", "energy_above_hull_meV_per_atom": 14, "magnetic_order": "none"}, "notes_on_the_results": {"notes": ["The remaining notes are on the crystal's structure and ground state.", "The crystal lies 14 meV per atom above another structure of this formula, one from Alexandria in space group Pnma."]}, "run_times": {"this_property": ["r²SCAN single point with band energies, 5 runs (3 atoms, 6×6×6 k-mesh): from 6 s (bands at 56 k-points) to 9 s (bands at 320 k-points) on 4 vCPUs (Intel Xeon), summing to 38 s.", "BoltzTraP2, band interpolation and Boltzmann transport (3 atoms, 4 bands, 529 irreducible k-points): 13 s on 4 vCPUs (Intel Xeon).", "Together these used 3.4 vCPU-minutes."]}}